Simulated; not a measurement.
{"formula": "TiNbSi2Sb2", "space_group": "P4mm", "property": "optical response and colour of a metal", "method": {"name": "r²SCAN", "program": "dft", "known_error": "In our tests on 21 metals, its reflectance near 633 nm missed the measured one by 4 percentage points in the median, but by 19 to 28 in copper, TiN and AuAl₂, and in an earlier test by 38 in VN."}, "notes": ["The spectrum is that of independent particles, without local fields or spin–orbit coupling. The free electrons' damping isn't calculated, but taken as 0.1 eV. The transitions between bands are smeared by 0.1 eV, and their lifetimes, which would smooth peaks and dips, are left out.", "A reflectance is a flat surface's at normal incidence, and the colour is that of its mirror reflection in daylight. They and ε are means over polarisations. The film is free-standing and has that mean ε, and the sunlight is AM1.5G. The sphere is far smaller than the wavelength, and a value for a range is a mean over photon energy.", "The lowest plasmon is taken as the first energy at which ε₁ rises through zero with an ε₂ under 2, or under 5 if that zero is sharp. The strongest peak of energy loss can lie far higher. Over 8 eV ε₁ often grazes zero, so the plasmon can be many eV wide, and another zero could have counted. Its energy hasn't been tested against measurement."], "structure": {"cell": {"a": 3.633, "c": 8.222}, "sites": [["Ti", "1a", 0, 0, 0], ["Nb", "1b", 0.5, 0.5, 0.4792], ["Si", "2c", 0.5, 0, 0.2375], ["Sb", "1a", 0, 0, 0.6299], ["Sb", "1b", 0.5, 0.5, 0.8619]], "relaxed_in": "r²SCAN", "starting_structure": "a calculated one from the Open Quantum Materials Database"}, "values": {"unscreened_plasma_energy_of_free_electrons_eV": 3.02, "least_unscreened_plasma_energy_over_polarisations_eV": 1.97, "polarisation_of_plasmon_and_onset": "across c", "lowest_plasmon_eV": 18.51, "interband_onset_eV": null, "reflectance_percent": {"450 nm": 55, "550 nm": 52, "633 nm": 48, "650 nm": 48}, "permittivity_at_633_nm": {"ε1": 20, "ε2": 18}, "interband_ε2": {"0.5 eV": 29, "0.75 eV": 16, "1 eV": 18, "1.25 eV": 14, "1.5 eV": 16, "2 eV": 18, "3 eV": 24, "5 eV": 17}, "colour_CIELAB": {"L*": 77, "a*": -3, "b*": -3, "C*": 4}, "sunlight_absorbed_by_an_opaque_piece_percent": 50, "daylight_through_a_10_nm_film_percent": 17, "width_of_hyperbolic_range_eV": 0.0, "absorption_of_a_small_sphere_in_water_um2_per_um3": {"400 to 700 nm": 7.0, "700 to 1350 nm": 3.7}, "mean_interband_ε2_from_800_to_2500_nm": 17}, "ground_state": {"method": "r²SCAN", "program": "dft", "energy_above_hull_meV_per_atom": 24, "magnetic_order": "none"}, "notes_on_the_results": {"notes": ["The free electrons' plasma energy is 3.02 eV (3.4 across c and 2.0 along c). The plasmon is given for light polarised across c, where the crystal conducts best. That polarisation's ε₁ first rises through zero at 0.73 eV, but with an ε₂ of 19 that is too damped to count as a plasmon. The lowest zero that is sharp, or has little loss, is the plasmon at 18.51 eV.", "Up to 8 eV, the mean ε₂ of the transitions between bands has a local peak of 28 at 2.6 eV. For light polarised across c, the ε₂ of the transitions between bands is already over 1 at 0.3 eV, the lowest energy that is looked at, so no onset is given. A clear window, in which it stays under 1 just above the plasmon, is looked for only where the plasmon lies under 5 eV.", "At 633 nm, depending on the polarisation, it reflects 46% across c and 52% along c, a contrast of 6 points.", "The absorption of a small sphere of it in water has no strong, clear peak between 0.5 and 5 eV, but rises to 31 μm² per μm³ by 5 eV. The sphere's plasmon needs ε₁ near −3.5 and a small ε₂.", "From 2.96 eV to 4.07 eV, ε₁ is negative for one polarisation and positive for another, and that is the widest of several such stretches. But to count as hyperbolic it has to be larger in size than ε₂ in both, and no such range is 0.05 eV wide. Within that stretch it comes nearest at 3.81 eV, where ε is 1.7 + 20i across c and −1.6 + 18i along c."]}, "run_times": {"this_property": ["r²SCAN single point with independent-particle optics (6 atoms, 576 k-points, 75 bands, k·p interpolation between the k-points): 45 s on 4 vCPUs (AMD EPYC)."]}}